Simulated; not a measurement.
{"formula": "Rh2Pt", "space_group": "Immm", "property": "orbital make-up of the electronic states", "method": {"name": "r²SCAN, with Löwdin's projections of the states", "program": "our DFT code", "known_error": "In our tests on 61 crystals, our DFT code and VASP agreed within 0.05 eV on a centre and 1 point on a share nine times in ten, but another choice of orbitals often changes a share by 10 to 60% of itself, and typically moves a centre by 0.1 eV, or by 0.3 for an early metal's d and 0.7 for a metal's p."}, "notes": ["Our DFT code projects the states on free atoms' orbitals, made orthogonal by Löwdin's method, and our own script averages over energy, so counts and shares are approximate.", "A shell's centre is the mean energy of the middle 80% of its filled states, over all its element's atoms, and its marks are the means around their 10% and 90% points. Its count includes its share of the bonds, so a formally empty shell has one too.", "Energies are from the Fermi level, and states are counted down to −12 eV. A shell may have gaps between its marks, so its centre is a mean and needn't be a level. Weight in a distant band can pull a mark far out, and the centre too.", "Densities of states are of both spins, and are converged to about 5%, except beside narrow peaks and in dips. Those at the Fermi level are averaged over about 0.1 eV, so beside a steep edge they take in its tail.", "The rest of the states lies in shells that aren't named, such as most elements' outer s, or in no orbital, as between the atoms. Most metals' empty p shells aren't projected on, so their neighbours' counts and shares take in part of that weight.", "These states are calculated without spin–orbit coupling, which would split Pt 5d."], "values": {"filled_shells": {"Rh 4d": {"electrons_per_atom": 8.2, "centre_eV": -2.99, "lower_mark_eV": -5.8, "upper_mark_eV": -0.6}, "Pt 5d": {"electrons_per_atom": 8.8, "centre_eV": -3.97, "lower_mark_eV": -6.1, "upper_mark_eV": -1.1}}, "states_at_the_fermi_level_per_eV_per_atom": 1.52, "mean_states_per_eV_per_atom_in_ranges_from_the_fermi_level": {"−1.5 to 0 eV": 1.21, "−0.3 to 0 eV": 1.33, "0 to 0.3 eV": 1.85, "0 to 1.5 eV": 0.91}, "shares_at_the_fermi_level_percent": {"Rh 4d": 73, "Pt 5d": 23, "the rest": 4}, "states_at_the_fermi_level_per_eV_per_atom_of_its_element": {"Rh 4d": 1.68, "Pt 5d": 1.05}}, "structure": {"cell": {"a": 2.72, "b": 3.844, "c": 8.168}, "sites": [["Rh", "4i", 0, 0, 0.3315], ["Pt", "2a", 0, 0, 0]], "relaxed_in": "r²SCAN", "starting_structure": "a calculated one from the Alexandria database"}, "ground_state": {"method": "r²SCAN", "program": "our DFT code", "energy_above_hull_meV_per_atom": 2, "magnetic_order": "none"}, "notes_on_the_results": {"notes": ["Within 1.5 eV of the Fermi level the density of states, per eV and atom and averaged over about 0.1 eV, is highest (2.01) at +0.25 eV. Within 1.5 eV of the Fermi level it is lowest (0.24) at +1.25 eV."]}, "run_times": {"this_property": ["Our DFT code, r²SCAN single point with density of states (3 atoms, 14×14×14 k-mesh, 25×25×25 k-mesh for the density of states): 18 s on 16 vCPUs (Intel Xeon)."]}}